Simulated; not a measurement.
{"material": "amorphous Y₀.₈Ti₀.₂O₁.₆ on 4H-SiC", "family": "amorphous insulators on GaN and silicon carbide", "design": {"channel": "4H-SiC", "host": "Y", "guest": "Ti", "share": 0.2, "nitrogen": 0}, "what": "one cell of amorphous Y₀.₈Ti₀.₂O₁.₆", "formula": "Ti8Y32O64", "method": "Quenched from the melt with the learned potential PET-MAD, which also gave the vibrations, and relaxed with its cell in r²SCAN (our DFT code). The gap with vibrations is from one snapshot, so its difference from the gap at rest is noisy. A gap is at Γ. It passes over one filled level for every 20 anions, and up to as many empty ones that are spread over fewer than ten atoms. The optical permittivity is from r²SCAN in VASP.", "check_against_measurements": {"summary": "Barriers for holes were compared with 18 photoemission values from three groups, mostly of simple oxides on GaN. A change of insulator within one group's values was 0.63 eV off, against 1.03 eV for predicting no change, but among the metal oxides alone it was hardly better than predicting no change. Barriers for electrons failed the same check (1.6 eV off, no better than no change), and oxynitrides, the interface's own dipole and the other properties are unchecked.", "properties": {"barrier for holes": {"bar": "missed, with an error in a change of 0.63 eV, where 0.5 was allowed and predicting no change gives 1.03", "least_change_taken_as_resolved": "0.65 eV"}}, "failed": {"barrier for electrons": "an error in a change of 1.63 eV, against a bar of 0.50 and 1.60 for predicting no change"}}, "known_limit": "Against 12 measured cases on GaN and SiC, ten of this method's conduction edges were within about 0.8 eV, as often high as low. MgO's was about 3 eV too low, and that of an oxide of Al and Ti 1.5 eV too high. So a change in the barrier for electrons between insulators was no better than predicting none.", "caveats": ["By our own rule, a cell is partly crystallised if its cations' strongest Bragg peak is over half a perfect crystal's. Glassy ones have 0.15 to 0.4 of it, and some lie between.", "The hybrid's gaps of these glasses can miss those of real films by about 2 eV either way. Silica's is 9.9 eV against a measured 8.9 (Afanas'ev and Stesmans, 2000), and MgO's barriers on GaN are 2.3 eV for holes and 0.1 for electrons, against a measured 1.2 and 2.8 (Supardan and colleagues, 2019)."], "quench_ps": 14.1, "partly_crystallised": false, "density_g_cm3": 4.699, "optical_permittivity_zz": 3.893, "gap_ev": {"r2scan": 3.989, "hse06": 5.121, "dielectric_dependent_pbe0": 5.871, "dielectric_dependent_pbe0_with_vibrations": 5.474}, "cations": {"Ti": {"anions_around": 4.75, "median_bond_angstrom": 1.864}, "Y": {"anions_around": 6.5, "median_bond_angstrom": 2.309}}, "largest_force_left_ev_angstrom": 0.06, "structure_from_learned_potential": {"lattice_angstrom": [[11.453, 0.0, 0.0], [0.0, 11.453, 0.0], [0.0, 0.0, 11.453]], "sites_fractional": [["O", 0.5238, 0.6556, 0.7759], ["O", 0.1741, 0.3624, 0.1483], ["Y", 0.8426, 0.0721, 0.1327], ["O", 0.1277, 0.3229, 0.7788], ["Ti", 0.111, 0.3134, 0.4247], ["Y", 0.5683, 0.254, 0.1297], ["O", 0.6353, 0.9758, 0.5733], ["O", 0.1463, 0.0459, 0.7541], ["Y", 0.0958, 0.7007, 0.9293], ["O", 0.9004, 0.0915, 0.5566], ["O", 0.2444, 0.2444, 0.9681], ["Y", 0.9766, 0.0339, 0.3877], ["Y", 0.0159, 0.4826, 0.7345], ["O", 0.7213, 0.7172, 0.2944], ["O", 0.7957, 0.9674, 0.3057], ["Y", 0.0417, 0.1828, 0.6548], ["Y", 0.8164, 0.4544, 0.985], ["O", 0.0713, 0.3621, 0.5682], ["Y", 0.3298, 0.1392, 0.3885], ["O", 0.9735, 0.6141, 0.5792], ["Y", 0.8136, 0.6267, 0.4549], ["Y", 0.8862, 0.7897, 0.2153], ["Ti", 0.0354, 0.9954, 0.8625], ["Ti", 0.3551, 0.8876, 0.9556], ["O", 0.6823, 0.2267, 0.2963], ["Y", 0.0521, 0.5336, 0.1861], ["O", 0.5117, 0.1753, 0.4626], ["O", 0.6895, 0.335, 0.6185], ["Y", 0.2619, 0.9181, 0.6645], ["O", 0.2965, 0.8003, 0.8276], ["O", 0.1807, 0.6015, 0.0591], ["Y", 0.8112, 0.7693, 0.9238], ["O", 0.9361, 0.1655, 0.2736], ["Ti", 0.4003, 0.8288, 0.425], ["O", 0.7212, 0.6136, 0.949], ["O", 0.1168, 0.8869, 0.945], ["Y", 0.2877, 0.3739, 0.6527], ["Ti", 0.3568, 0.1511, 0.8812], ["O", 0.7524, 0.4613, 0.3815], ["O", 0.1721, 0.5725, 0.8023], ["O", 0.6912, 0.8823, 0.8089], ["Ti", 0.2585, 0.2346, 0.136], ["Y", 0.3653, 0.5075, 0.4044], ["O", 0.9314, 0.1213, 0.8044], ["Y", 0.6553, 0.5486, 0.2226], ["O", 0.3513, 0.0268, 0.5429], ["O", 0.6487, 0.3979, 0.8395], ["Y", 0.6053, 0.3449, 0.4346], ["O", 0.2559, 0.5647, 0.5599], ["O", 0.6657, 0.6224, 0.5782], ["O", 0.4188, 0.7928, 0.588], ["O", 0.2026, 0.1169, 0.23], ["Y", 0.3395, 0.6439, 0.1587], ["Y", 0.5992, 0.838, 0.1758], ["O", 0.6728, 0.1363, 0.7682], ["O", 0.3974, 0.233, 0.214], ["O", 0.016, 0.0724, 0.0138], ["O", 0.2149, 0.5821, 0.3029], ["O", 0.8782, 0.352, 0.7964], ["Y", 0.8503, 0.3326, 0.2595], ["O", 0.2999, 0.034, 0.9962], ["O", 0.8536, 0.2653, 0.0602], ["O", 0.3851, 0.4694, 0.7864], ["Y", 0.2322, 0.4458, 0.9465], ["Y", 0.5751, 0.4918, 0.6819], ["O", 0.7666, 0.8777, 0.0758], ["O", 0.6548, 0.0864, 0.0917], ["O", 0.385, 0.4978, 0.0426], ["O", 0.954, 0.7122, 0.055], ["O", 0.0187, 0.3975, 0.3299], ["Y", 0.5403, 0.5475, 0.9532], ["O", 0.2943, 0.8204, 0.0891], ["Y", 0.131, 0.6798, 0.4514], ["Ti", 0.9596, 0.7533, 0.668], ["O", 0.4275, 0.6943, 0.3499], ["Y", 0.5001, 0.1043, 0.6407], ["O", 0.4604, 0.4222, 0.5523], ["Y", 0.3343, 0.6459, 0.7206], ["O", 0.2463, 0.8414, 0.4137], ["O", 0.9766, 0.668, 0.3363], ["O", 0.0207, 0.9196, 0.2394], ["Y", 0.6472, 0.0458, 0.3905], ["O", 0.3663, 0.2173, 0.7311], ["O", 0.4874, 0.1896, 0.9523], ["Y", 0.0082, 0.2583, 0.9396], ["O", 0.9366, 0.8868, 0.7929], ["O", 0.8554, 0.5008, 0.165], ["O", 0.0177, 0.4511, 0.9623], ["O", 0.8305, 0.809, 0.5939], ["Y", 0.1542, 0.9632, 0.1198], ["O", 0.9414, 0.6601, 0.8027], ["O", 0.5361, 0.6679, 0.1206], ["Ti", 0.7322, 0.2905, 0.7608], ["O", 0.2714, 0.3277, 0.432], ["O", 0.4992, 0.9324, 0.3302], ["Y", 0.6102, 0.785, 0.6573], ["O", 0.515, 0.4476, 0.3046], ["O", 0.6391, 0.4211, 0.0774], ["O", 0.4244, 0.0058, 0.8071], ["Y", 0.6031, 0.0212, 0.9216], ["O", 0.1205, 0.1535, 0.4661], ["O", 0.1042, 0.8077, 0.6179], ["Y", 0.8017, 0.9987, 0.6875], ["O", 0.5058, 0.8802, 0.0039]]}, "structure_after_r2scan": {"lattice_angstrom": [[11.42, -0.129, -0.058], [-0.129, 11.661, 0.117], [-0.058, 0.117, 11.287]], "sites_fractional": [["O", 0.5286, 0.6532, 0.7743], ["O", 0.1642, 0.3524, 0.1366], ["Y", 0.8414, 0.0688, 0.1324], ["O", 0.1311, 0.3244, 0.7875], ["Ti", 0.1137, 0.3226, 0.4269], ["Y", 0.571, 0.246, 0.1222], ["O", 0.635, 0.9759, 0.5713], ["O", 0.1404, 0.05, 0.7458], ["Y", 0.1059, 0.7092, 0.9296], ["O", 0.8963, 0.0968, 0.5561], ["O", 0.2676, 0.2482, 0.9678], ["Y", 0.9755, 0.0419, 0.3896], ["Y", 0.0189, 0.4849, 0.7396], ["O", 0.7241, 0.7137, 0.294], ["O", 0.794, 0.9685, 0.307], ["Y", 0.0339, 0.1925, 0.658], ["Y", 0.8108, 0.4502, 0.9792], ["O", 0.0793, 0.3699, 0.5724], ["Y", 0.3248, 0.147, 0.3927], ["O", 0.9725, 0.616, 0.5813], ["Y", 0.8129, 0.6209, 0.4547], ["Y", 0.8881, 0.7948, 0.2188], ["Ti", 0.0355, 0.9976, 0.8613], ["Ti", 0.3497, 0.8897, 0.9587], ["O", 0.6785, 0.2294, 0.2938], ["Y", 0.0461, 0.5418, 0.1902], ["O", 0.5097, 0.1743, 0.4604], ["O", 0.6808, 0.3308, 0.6142], ["Y", 0.2612, 0.9211, 0.6716], ["O", 0.296, 0.7958, 0.8317], ["O", 0.1763, 0.5978, 0.06], ["Y", 0.8136, 0.7667, 0.9258], ["O", 0.9316, 0.1678, 0.2698], ["Ti", 0.3975, 0.8307, 0.4236], ["O", 0.7225, 0.6116, 0.9555], ["O", 0.1277, 0.8957, 0.9408], ["Y", 0.2906, 0.3732, 0.6577], ["Ti", 0.3645, 0.1498, 0.8808], ["O", 0.7523, 0.4585, 0.3792], ["O", 0.1749, 0.575, 0.8078], ["O", 0.69, 0.8781, 0.8092], ["Ti", 0.2594, 0.2339, 0.1343], ["Y", 0.3676, 0.5153, 0.4094], ["O", 0.9289, 0.1175, 0.8081], ["Y", 0.6583, 0.5479, 0.2167], ["O", 0.3478, 0.024, 0.5401], ["O", 0.6594, 0.3936, 0.8379], ["Y", 0.5982, 0.3453, 0.4298], ["O", 0.2582, 0.5668, 0.5641], ["O", 0.6657, 0.6199, 0.5768], ["O", 0.4174, 0.7945, 0.589], ["O", 0.2056, 0.1142, 0.2317], ["Y", 0.3389, 0.6444, 0.1594], ["Y", 0.5996, 0.8346, 0.1814], ["O", 0.6744, 0.1304, 0.7657], ["O", 0.3996, 0.2385, 0.2132], ["O", 0.0193, 0.0717, 0.0165], ["O", 0.2129, 0.5807, 0.3064], ["O", 0.8837, 0.3376, 0.7742], ["Y", 0.8473, 0.3312, 0.2579], ["O", 0.305, 0.0359, 0.0011], ["O", 0.8442, 0.262, 0.0539], ["O", 0.3897, 0.4698, 0.7895], ["Y", 0.2272, 0.4449, 0.9509], ["Y", 0.5768, 0.4893, 0.6838], ["O", 0.7664, 0.8763, 0.0744], ["O", 0.6512, 0.0755, 0.0995], ["O", 0.3806, 0.5031, 0.0446], ["O", 0.9619, 0.7225, 0.0593], ["O", 0.0161, 0.3993, 0.3301], ["Y", 0.5374, 0.5475, 0.9541], ["O", 0.2861, 0.8176, 0.0916], ["Y", 0.1322, 0.679, 0.4552], ["Ti", 0.9598, 0.7529, 0.669], ["O", 0.4271, 0.6998, 0.3491], ["Y", 0.5015, 0.1001, 0.6392], ["O", 0.4602, 0.4215, 0.5538], ["Y", 0.3373, 0.6468, 0.7232], ["O", 0.2436, 0.8374, 0.4052], ["O", 0.9771, 0.6671, 0.3351], ["O", 0.0185, 0.9267, 0.2461], ["Y", 0.6451, 0.0489, 0.3857], ["O", 0.3701, 0.2147, 0.7271], ["O", 0.5025, 0.1822, 0.9439], ["Y", 0.0023, 0.2563, 0.9412], ["O", 0.9382, 0.8862, 0.7943], ["O", 0.8547, 0.4966, 0.1598], ["O", 0.0069, 0.4476, 0.9488], ["O", 0.8293, 0.8083, 0.5959], ["Y", 0.1552, 0.9626, 0.1246], ["O", 0.9445, 0.662, 0.8068], ["O", 0.5365, 0.6676, 0.1183], ["Ti", 0.7318, 0.284, 0.755], ["O", 0.2743, 0.3339, 0.43], ["O", 0.5019, 0.9297, 0.3294], ["Y", 0.6127, 0.7823, 0.6528], ["O", 0.5131, 0.4608, 0.3068], ["O", 0.6337, 0.4174, 0.0765], ["O", 0.4197, 0.0026, 0.8065], ["Y", 0.6051, 0.0119, 0.9231], ["O", 0.1167, 0.1658, 0.4682], ["O", 0.1073, 0.8054, 0.6209], ["Y", 0.8015, 0.9956, 0.6874], ["O", 0.4999, 0.8793, 0.0092]]}, "run_times": ["r²SCAN and HSE06 on the channel's crystal in our DFT code (8 atoms): 8 s on 16 vCPUs (Intel Xeon).", "melt, quench and vibrations of the glass with PET-MAD, 6 runs (104 atoms): 2,164 to 2,673 s each on 4 vCPUs (AMD EPYC).", "r²SCAN relaxation of the glass in our DFT code, 6 runs (104 atoms): 203 to 1,506 s each on 16 vCPUs (AMD EPYC, Intel Xeon).", "levels of the glass in our DFT code, once with HSE06 and twice with dielectric-dependent PBE0, 6 runs (104 atoms): 273 to 730 s each on 16 vCPUs (AMD EPYC, Intel Xeon).", "melt and quench of the insulator on the channel with PET-MAD, 10 runs (271 atoms): 1,185 to 1,852 s each on 16 vCPUs (AMD EPYC).", "r²SCAN relaxation of the stack in our DFT code, 10 runs (367 atoms): 269 to 738 s each on 16 vCPUs (Intel Xeon)."]}